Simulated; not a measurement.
{"material": "NbRh on AlSb(001)", "family": "metallic compounds on III–V and II–VI semiconductors", "design": {"semiconductor": "AlSb", "face": "(001)", "contact": "NbRh"}, "name": "NbRh on AlSb(001)", "semiconductor": "AlSb", "semiconductor_face": "(001)", "contact": "NbRh", "contact_structure": "relaxed from COD 2310202", "contact_space_group": "P4/mmm", "spin": "none, so any magnetic order is left out", "terminating_element": null, "segregated_element": null, "method": "Periodic cells of alternating semiconductor and contact, each with two interfaces and its own orientation of the contact, which takes the strain. The learned potential PET-MAD chose each cell's endings and arrangement. Our DFT code then relaxed all but the semiconductor's middle in r²SCAN (PAW, 480 eV). A barrier joins r²SCAN's Fermi level to the bulk's HSE06 band edges through the electrostatic potential in that middle, with spin–orbit coupling in the valence edge. It and the interface energy are means of the cell's two interfaces. The interface energy is against the bulk semiconductor and the strained contact, whose strain energy is the learned potential's, at the chemical potentials given, and against the pure element for any added atoms. A relaxation has settled once its forces are under 0.12 eV/Å and the next step promises under 0.03 eV, or once they are under 0.35 eV/Å and two steps have gained under 0.03 eV.", "check_against_measurements": {"summary": "This method failed its comparison with measurements on such contacts. Against 47 published barriers of cleanly laid contacts on III–V crystals, nearly all pure metals and two on an antimony-covered face, it was 0.30 eV off (root mean square), and 0.19 eV too low on average. The difference between two contacts on one crystal was 0.22 eV off, which is worse than the 0.17 eV of predicting none, though the difference between two semiconductors under one metal did beat that. These compounds, the ordered alloys and interface energies are unchecked. So these values are this method's, and aren't known to be a real contact's.", "properties": {}}, "notes": ["every interface is clean and at 0 K; the search lets the outer 3 to 4 Å of each crystal mix, which for a reactive metal can take up most or all of the contact, as that may be only 11 Å thick", "the search is short and can miss the lowest arrangement, and the barriers have no image lowering or band bending", "the k-mesh is shifted to leave out the zone's centre, so states at a band's very edge aren't sampled; a negative barrier means that the Fermi level lies in the band, and its size is rough", "VASP supplied the band edges' small steps from the k-mesh to the true extrema, and the spin–orbit shift"], "caution": "Some of these results are doubtful; see the notes after them.", "electron_barrier_eV": 0.92, "hole_barrier_eV": 0.65, "hse06_band_gap_eV": 1.57, "interface_energy_J_per_m2": 0.29, "values_are": "means over the cells", "cells_without_a_result": 0, "barrier_standard_error_eV": 0.08, "barrier_standard_error_is": "from these cells' scatter", "chemical_potentials_against_the_elements_eV": {"Al": -0.27, "Sb": -0.27, "Nb": -0.45, "Rh": -0.45}, "cells": [{"contact_face": "(001)", "contact_strains_percent": [2.3, 2.3], "area_angstrom2": 76.4, "formula": "Al34Nb27Rh37Sb30", "electron_barrier_eV": 0.95, "hole_barrier_eV": 0.62, "interface_energy_J_per_m2": 0.09, "depth_of_the_deepest_atom_whose_bonding_differs_from_the_bulks_angstrom": 4.8, "k_mesh": [4, 4, 1], "largest_force_eV_per_angstrom": 0.114, "relaxation_settled": true, "thickest_mixed_layer_angstrom": 1.9, "contact_atoms": 64, "contact_atoms_over_3.6_angstrom_from_the_semiconductors": 31, "structure_from_the_learned_potential": {"lattice_angstrom": [[8.74, 0.0, 0.0], [0.0, 8.74, 0.0], [0.385, 0.647, 36.074]], "species": ["Nb", "Nb", "Nb", "Nb", "Nb", "Nb", "Nb", "Nb", "Nb", "Rh", "Al", "Rh", "Rh", "Rh", "Rh", "Rh", "Rh", "Rh", "Al", "Al", "Al", "Al", "Rh", "Sb", "Sb", "Sb", "Sb", "Al", "Al", "Al", "Al", "Sb", "Sb", "Sb", "Sb", "Al", "Al", "Al", "Al", "Sb", "Sb", "Sb", "Sb", "Al", "Al", "Al", "Al", "Sb", "Sb", "Sb", "Sb", "Al", "Al", "Al", "Al", "Sb", "Sb", "Sb", "Sb", "Al", "Al", "Al", "Al", "Sb", "Sb", "Sb", "Sb", "Al", "Al", "Al", "Al", "Sb", "Sb", "Sb", "Rh", "Sb", "Sb", "Sb", "Al", "Al", "Al", "Al", "Al", "Rh", "Rh", "Rh", "Rh", "Rh", "Rh", "Rh", "Rh", "Rh", "Nb", "Nb", "Nb", "Nb", "Nb", "Nb", "Nb", "Nb", "Nb", "Rh", "Rh", "Rh", "Rh", "Rh", "Rh", "Rh", "Rh", "Rh", "Nb", "Nb", "Nb", "Nb", "Nb", "Nb", "Nb", "Nb", "Nb", "Rh", "Rh", "Rh", "Rh", "Rh", "Rh", "Rh", "Rh", "Rh"], "cartesian_positions_angstrom": [[6.533, 7.282, -14.445], [3.697, 7.235, -14.42], [6.527, 1.592, -14.317], [3.717, 1.655, -14.291], [0.593, 7.288, -14.306], [0.637, 1.661, -14.256], [3.71, 4.451, -14.28], [6.537, 4.487, -14.279], [0.701, 4.505, -14.226], [2.13, 0.077, -12.759], [5.195, 8.705, -12.482], [5.098, 5.914, -12.414], [7.961, 3.021, -12.365], [2.206, 5.944, -12.45], [7.987, 6.008, -12.314], [7.826, 0.059, -12.374], [5.083, 2.922, -12.206], [2.199, 3.034, -12.228], [0.712, 1.504, -11.082], [3.524, 1.365, -10.994], [6.601, 4.52, -10.836], [0.646, 4.484, -10.873], [3.844, 7.73, -10.646], [3.639, 4.633, -10.544], [1.184, 7.519, -10.546], [6.683, 1.716, -10.345], [6.494, 7.33, -10.293], [8.443, 0.067, -8.56], [8.166, 4.441, -8.501], [4.264, 8.651, -8.511], [5.232, 4.39, -8.315], [4.392, 6.526, -6.899], [4.389, 2.16, -7.024], [-0.026, 6.607, -6.961], [-0.012, 2.249, -6.985], [6.555, 2.185, -5.408], [6.555, 6.555, -5.408], [2.185, 2.185, -5.408], [2.185, 6.555, -5.408], [6.555, 4.37, -3.863], [6.555, 0.0, -3.863], [2.185, 4.37, -3.863], [2.185, 0.0, -3.863], [0.0, 0.0, -2.318], [0.0, 4.37, -2.318], [4.37, 0.0, -2.318], [4.37, 4.37, -2.318], [0.0, 2.185, -0.772], [0.0, 6.555, -0.772], [4.37, 2.185, -0.772], [4.37, 6.555, -0.772], [2.185, 6.555, 0.772], [2.185, 2.185, 0.772], [6.555, 6.555, 0.772], [6.555, 2.185, 0.772], [2.185, 0.0, 2.318], [2.185, 4.37, 2.318], [6.555, 0.0, 2.318], [6.555, 4.37, 2.318], [4.37, 4.37, 3.863], [4.37, 0.0, 3.863], [0.0, 4.37, 3.863], [0.0, 0.0, 3.863], [4.37, 6.555, 5.408], [4.37, 2.185, 5.408], [0.0, 6.555, 5.408], [0.0, 2.185, 5.408], [6.544, 1.738, 6.719], [6.489, 6.81, 7.008], [2.225, 2.09, 7.146], [2.19, 6.513, 6.882], [7.349, 0.098, 8.48], [2.413, 4.47, 8.496], [2.618, 8.481, 8.566], [5.435, 6.903, 9.345], [6.94, 5.053, 10.364], [4.253, 2.154, 10.691], [0.958, 2.128, 10.717], [3.99, 5.201, 10.744], [1.185, 5.116, 10.865], [3.999, 8.057, 11.018], [6.857, 8.16, 11.002], [1.17, 8.037, 10.969], [8.379, 6.54, 12.191], [5.507, 6.532, 12.328], [5.527, 3.716, 12.31], [8.368, 3.681, 12.328], [2.606, 3.618, 12.363], [2.578, 6.526, 12.421], [8.381, 0.708, 12.548], [5.48, 0.744, 12.604], [2.578, 0.727, 12.649], [4.112, 5.097, 14.282], [1.042, 5.104, 14.239], [1.02, 7.894, 14.26], [6.927, 7.867, 14.323], [4.11, 7.884, 14.327], [6.929, 5.128, 14.33], [6.924, 2.329, 14.275], [1.04, 2.347, 14.236], [4.096, 2.348, 14.297], [2.553, 6.557, 16.136], [2.557, 3.657, 16.099], [2.554, 0.749, 15.918], [8.405, 6.56, 16.244], [8.409, 3.656, 16.165], [8.399, 0.756, 16.011], [5.478, 6.555, 16.354], [5.478, 3.66, 16.245], [5.473, 0.759, 16.065], [1.146, 5.063, 18.031], [1.141, 2.161, 18.024], [1.146, 8.128, 18.004], [7.014, 5.023, 18.049], [6.976, 2.154, 18.014], [6.988, 8.147, 17.993], [3.915, 5.041, 18.032], [3.94, 2.146, 18.023], [3.918, 8.141, 18.007], [2.548, 6.568, 19.894], [2.559, 3.662, 19.983], [2.544, 0.758, 20.095], [8.403, 6.567, 19.815], [8.4, 3.668, 19.933], [8.408, 0.768, 19.947], [5.473, 6.55, 19.692], [5.475, 3.664, 19.843], [5.466, 0.76, 19.884]]}, "structure_relaxed_in_r2scan": {"lattice_angstrom": [[8.74, 0.0, 0.0], [0.0, 8.74, 0.0], [0.44, 0.569, 36.181]], "species": ["Nb", "Nb", "Nb", "Nb", "Nb", "Nb", "Nb", "Nb", "Nb", "Rh", "Al", "Rh", "Rh", "Rh", "Rh", "Rh", "Rh", "Rh", "Al", "Al", "Al", "Al", "Rh", "Sb", "Sb", "Sb", "Sb", "Al", "Al", "Al", "Al", "Sb", "Sb", "Sb", "Sb", "Al", "Al", "Al", "Al", "Sb", "Sb", "Sb", "Sb", "Al", "Al", "Al", "Al", "Sb", "Sb", "Sb", "Sb", "Al", "Al", "Al", "Al", "Sb", "Sb", "Sb", "Sb", "Al", "Al", "Al", "Al", "Sb", "Sb", "Sb", "Sb", "Al", "Al", "Al", "Al", "Sb", "Sb", "Sb", "Rh", "Sb", "Sb", "Sb", "Al", "Al", "Al", "Al", "Al", "Rh", "Rh", "Rh", "Rh", "Rh", "Rh", "Rh", "Rh", "Rh", "Nb", "Nb", "Nb", "Nb", "Nb", "Nb", "Nb", "Nb", "Nb", "Rh", "Rh", "Rh", "Rh", "Rh", "Rh", "Rh", "Rh", "Rh", "Nb", "Nb", "Nb", "Nb", "Nb", "Nb", "Nb", "Nb", "Nb", "Rh", "Rh", "Rh", "Rh", "Rh", "Rh", "Rh", "Rh", "Rh"], "cartesian_positions_angstrom": [[6.553, 7.365, -14.51], [3.623, 7.303, -14.483], [6.535, 1.724, -14.467], [3.644, 1.797, -14.438], [0.573, 7.4, -14.392], [0.582, 1.737, -14.4], [3.652, 4.551, -14.332], [6.515, 4.575, -14.355], [0.672, 4.581, -14.328], [2.17, 0.188, -12.812], [5.154, 8.851, -12.58], [5.054, 6.04, -12.496], [7.92, 3.121, -12.484], [2.167, 6.064, -12.441], [7.949, 6.108, -12.393], [7.766, 0.16, -12.454], [5.075, 3.007, -12.318], [2.188, 3.149, -12.307], [0.684, 1.606, -11.273], [3.501, 1.493, -11.044], [6.555, 4.621, -10.964], [0.609, 4.564, -10.95], [3.881, 7.884, -10.686], [3.622, 4.696, -10.644], [1.174, 7.701, -10.625], [6.695, 1.821, -10.452], [6.522, 7.451, -10.418], [8.34, -0.083, -8.527], [8.237, 4.382, -8.571], [4.262, 8.742, -8.541], [5.189, 4.436, -8.405], [4.393, 6.57, -6.938], [4.395, 2.224, -7.017], [-0.027, 6.508, -6.936], [-0.016, 2.168, -7.018], [6.555, 2.185, -5.408], [6.555, 6.555, -5.408], [2.185, 2.185, -5.408], [2.185, 6.555, -5.408], [6.555, 4.37, -3.863], [6.555, 0.0, -3.863], [2.185, 4.37, -3.863], [2.185, 0.0, -3.863], [0.0, 0.0, -2.318], [0.0, 4.37, -2.318], [4.37, 0.0, -2.318], [4.37, 4.37, -2.318], [0.0, 2.185, -0.772], [0.0, 6.555, -0.772], [4.37, 2.185, -0.772], [4.37, 6.555, -0.772], [2.185, 6.555, 0.772], [2.185, 2.185, 0.772], [6.555, 6.555, 0.772], [6.555, 2.185, 0.772], [2.185, 0.0, 2.318], [2.185, 4.37, 2.318], [6.555, 0.0, 2.318], [6.555, 4.37, 2.318], [4.37, 4.37, 3.863], [4.37, 0.0, 3.863], [0.0, 4.37, 3.863], [0.0, 0.0, 3.863], [4.37, 6.555, 5.408], [4.37, 2.185, 5.408], [0.0, 6.555, 5.408], [0.0, 2.185, 5.408], [6.538, 1.801, 6.797], [6.499, 6.708, 7.013], [2.226, 2.158, 7.139], [2.199, 6.571, 6.883], [7.376, 0.031, 8.43], [2.421, 4.54, 8.511], [2.561, 8.558, 8.565], [5.505, 6.802, 9.343], [6.959, 5.018, 10.493], [4.25, 2.178, 10.695], [0.984, 2.169, 10.735], [3.999, 5.196, 10.82], [1.197, 5.142, 10.91], [4.028, 8.039, 10.972], [6.886, 8.151, 10.982], [1.174, 8.03, 10.976], [8.388, 6.548, 12.26], [5.522, 6.543, 12.335], [5.522, 3.699, 12.387], [8.386, 3.687, 12.388], [2.606, 3.637, 12.384], [2.591, 6.564, 12.426], [8.398, 0.734, 12.445], [5.493, 0.756, 12.519], [2.601, 0.778, 12.518], [4.122, 5.119, 14.276], [1.059, 5.109, 14.278], [1.035, 7.987, 14.261], [6.966, 7.94, 14.312], [4.109, 7.969, 14.284], [6.965, 5.142, 14.34], [6.973, 2.272, 14.303], [1.058, 2.282, 14.315], [4.089, 2.301, 14.333], [2.579, 6.584, 16.112], [2.582, 3.669, 16.131], [2.583, 0.756, 16.04], [8.413, 6.577, 16.249], [8.414, 3.673, 16.252], [8.419, 0.746, 16.149], [5.503, 6.578, 16.224], [5.5, 3.673, 16.233], [5.494, 0.753, 16.108], [1.211, 5.121, 18.013], [1.194, 2.155, 18.032], [1.2, 8.097, 18.028], [6.94, 5.123, 18.033], [6.926, 2.126, 18.053], [6.921, 8.114, 18.037], [3.968, 5.13, 18.025], [4.004, 2.14, 18.032], [3.998, 8.103, 18.044], [2.57, 6.563, 19.944], [2.575, 3.687, 19.962], [2.568, 0.758, 20.065], [8.428, 6.561, 19.836], [8.419, 3.687, 19.839], [8.423, 0.761, 19.922], [5.489, 6.544, 19.84], [5.492, 3.695, 19.855], [5.478, 0.756, 20.008]]}}, {"contact_face": "(110)", "contact_strains_percent": [1.5, -3.0], "area_angstrom2": 76.4, "formula": "Al36Nb29Rh37Sb32", "electron_barrier_eV": 1.04, "hole_barrier_eV": 0.53, "interface_energy_J_per_m2": 0.5, "rough_electron_barriers_at_the_semiconductors_upper_and_lower_faces_from_the_field_in_its_middle_eV": [1.19, 0.89], "depth_of_the_deepest_atom_whose_bonding_differs_from_the_bulks_angstrom": 4.5, "k_mesh": [4, 4, 1], "largest_force_eV_per_angstrom": 0.076, "relaxation_settled": true, "thickest_mixed_layer_angstrom": 2.8, "contact_atoms": 66, "contact_atoms_over_3.6_angstrom_from_the_semiconductors": 31, "structure_from_the_learned_potential": {"lattice_angstrom": [[8.74, 0.0, 0.0], [0.0, 8.74, 0.0], [2.947, -3.343, 37.802]], "species": ["Rh", "Rh", "Nb", "Rh", "Nb", "Rh", "Nb", "Rh", "Nb", "Nb", "Rh", "Rh", "Al", "Rh", "Al", "Rh", "Al", "Nb", "Al", "Rh", "Sb", "Sb", "Sb", "Sb", "Al", "Al", "Al", "Al", "Sb", "Sb", "Sb", "Sb", "Al", "Al", "Al", "Al", "Sb", "Sb", "Sb", "Sb", "Al", "Al", "Al", "Al", "Sb", "Sb", "Sb", "Sb", "Al", "Al", "Al", "Al", "Sb", "Sb", "Sb", "Sb", "Al", "Al", "Al", "Al", "Sb", "Sb", "Sb", "Sb", "Al", "Al", "Al", "Al", "Sb", "Sb", "Sb", "Sb", "Al", "Al", "Rh", "Sb", "Al", "Sb", "Sb", "Rh", "Nb", "Sb", "Al", "Al", "Nb", "Rh", "Rh", "Nb", "Al", "Rh", "Rh", "Al", "Rh", "Al", "Rh", "Rh", "Rh", "Nb", "Nb", "Nb", "Rh", "Nb", "Nb", "Rh", "Nb", "Nb", "Nb", "Nb", "Nb", "Rh", "Rh", "Rh", "Rh", "Rh", "Nb", "Nb", "Nb", "Nb", "Nb", "Rh", "Rh", "Rh", "Rh", "Rh", "Nb", "Nb", "Nb", "Nb", "Nb", "Rh", "Rh", "Rh", "Rh", "Rh"], "cartesian_positions_angstrom": [[2.872, 2.063, -14.315], [0.886, 5.493, -14.121], [8.808, 2.842, -14.222], [6.032, 3.795, -14.014], [1.667, 8.188, -14.149], [7.94, 0.336, -14.085], [6.866, 6.328, -14.09], [4.215, 7.244, -14.088], [3.504, 4.731, -13.98], [5.424, 0.852, -13.933], [1.865, 3.428, -12.256], [3.203, 0.398, -12.236], [4.428, 2.639, -12.159], [8.278, 7.183, -12.12], [8.291, 4.621, -12.144], [7.098, 2.191, -12.028], [0.704, 1.118, -12.029], [2.082, 6.447, -11.89], [5.056, 7.078, -11.792], [4.251, 4.827, -11.113], [6.722, 0.115, -10.386], [6.578, 4.029, -10.146], [2.231, 8.424, -9.889], [1.914, 4.488, -9.882], [4.522, 0.049, -8.566], [4.313, 4.437, -8.578], [8.701, 8.72, -8.541], [8.532, 4.335, -8.311], [4.411, 6.592, -6.99], [4.389, 2.24, -7.015], [-0.029, 6.584, -6.929], [-0.01, 2.108, -6.918], [6.555, 2.185, -5.408], [6.555, 6.555, -5.408], [2.185, 2.185, -5.408], [2.185, 6.555, -5.408], [6.555, 4.37, -3.863], [6.555, 0.0, -3.863], [2.185, 4.37, -3.863], [2.185, 0.0, -3.863], [0.0, 0.0, -2.318], [0.0, 4.37, -2.318], [4.37, 0.0, -2.318], [4.37, 4.37, -2.318], [0.0, 2.185, -0.772], [0.0, 6.555, -0.772], [4.37, 2.185, -0.772], [4.37, 6.555, -0.772], [2.185, 6.555, 0.772], [2.185, 2.185, 0.772], [6.555, 6.555, 0.772], [6.555, 2.185, 0.772], [2.185, 0.0, 2.318], [2.185, 4.37, 2.318], [6.555, 0.0, 2.318], [6.555, 4.37, 2.318], [4.37, 4.37, 3.863], [4.37, 0.0, 3.863], [0.0, 4.37, 3.863], [0.0, 0.0, 3.863], [4.37, 6.555, 5.408], [4.37, 2.185, 5.408], [0.0, 6.555, 5.408], [0.0, 2.185, 5.408], [6.541, 2.228, 6.92], [6.608, 6.631, 6.984], [2.175, 2.162, 6.952], [2.144, 6.488, 7.069], [6.813, 4.38, 8.405], [1.444, 0.059, 8.495], [6.436, 0.108, 8.57], [2.185, 4.244, 8.608], [3.923, 7.96, 8.858], [4.532, 5.311, 9.348], [2.626, 0.178, 10.949], [4.476, 1.973, 10.961], [1.74, 2.878, 11.071], [7.802, 3.083, 11.021], [7.552, 6.546, 11.118], [6.726, 0.591, 11.269], [4.931, 7.284, 11.295], [2.13, 6.214, 11.45], [0.342, 0.372, 11.496], [4.578, 4.679, 12.011], [0.11, 4.851, 13.154], [2.599, 3.806, 13.255], [4.591, 0.33, 13.264], [5.958, 2.74, 13.322], [2.33, 1.326, 13.347], [6.306, 5.735, 13.416], [1.251, 7.736, 13.491], [7.179, 8.298, 13.51], [8.53, 1.938, 13.488], [3.748, 6.618, 13.708], [3.792, 2.154, 15.364], [7.39, 3.926, 15.335], [2.06, 5.681, 15.371], [8.245, 6.542, 15.405], [4.699, 4.616, 15.344], [1.204, 3.064, 15.492], [5.52, 7.419, 15.436], [6.432, 1.294, 15.515], [2.916, 8.384, 15.584], [0.346, 0.422, 15.611], [0.332, 4.806, 17.527], [3.874, 6.483, 17.515], [2.039, 1.322, 17.637], [7.305, 8.271, 17.46], [5.549, 3.061, 17.489], [8.176, 2.205, 17.514], [2.934, 3.926, 17.462], [1.247, 7.389, 17.538], [6.458, 5.638, 17.417], [4.653, 0.418, 17.514], [8.237, 6.472, 19.523], [2.962, 8.275, 19.611], [1.166, 3.059, 19.594], [6.4, 1.343, 19.503], [4.702, 4.806, 19.542], [7.302, 3.903, 19.552], [2.107, 5.66, 19.589], [0.256, 0.389, 19.59], [5.65, 7.431, 19.551], [3.791, 2.19, 19.578], [7.396, 8.258, 21.638], [2.018, 1.287, 21.586], [0.34, 4.75, 21.622], [5.498, 3.086, 21.565], [3.909, 6.527, 21.576], [6.531, 5.643, 21.6], [1.163, 7.394, 21.701], [8.079, 2.147, 21.67], [4.762, 0.467, 21.624], [2.892, 3.888, 21.692]]}, "structure_relaxed_in_r2scan": {"lattice_angstrom": [[8.74, 0.0, 0.0], [0.0, 8.74, 0.0], [2.954, -3.374, 37.739]], "species": ["Rh", "Rh", "Nb", "Rh", "Nb", "Rh", "Nb", "Rh", "Nb", "Nb", "Rh", "Rh", "Al", "Rh", "Al", "Rh", "Al", "Nb", "Al", "Rh", "Sb", "Sb", "Sb", "Sb", "Al", "Al", "Al", "Al", "Sb", "Sb", "Sb", "Sb", "Al", "Al", "Al", "Al", "Sb", "Sb", "Sb", "Sb", "Al", "Al", "Al", "Al", "Sb", "Sb", "Sb", "Sb", "Al", "Al", "Al", "Al", "Sb", "Sb", "Sb", "Sb", "Al", "Al", "Al", "Al", "Sb", "Sb", "Sb", "Sb", "Al", "Al", "Al", "Al", "Sb", "Sb", "Sb", "Sb", "Al", "Al", "Rh", "Sb", "Al", "Sb", "Sb", "Rh", "Nb", "Sb", "Al", "Al", "Nb", "Rh", "Rh", "Nb", "Al", "Rh", "Rh", "Al", "Rh", "Al", "Rh", "Rh", "Rh", "Nb", "Nb", "Nb", "Rh", "Nb", "Nb", "Rh", "Nb", "Nb", "Nb", "Nb", "Nb", "Rh", "Rh", "Rh", "Rh", "Rh", "Nb", "Nb", "Nb", "Nb", "Nb", "Rh", "Rh", "Rh", "Rh", "Rh", "Nb", "Nb", "Nb", "Nb", "Nb", "Rh", "Rh", "Rh", "Rh", "Rh"], "cartesian_positions_angstrom": [[2.85, 2.071, -14.284], [0.931, 5.523, -14.138], [8.814, 2.863, -14.248], [6.044, 3.783, -14.038], [1.694, 8.214, -14.155], [7.93, 0.328, -14.069], [6.903, 6.353, -14.091], [4.219, 7.293, -14.101], [3.56, 4.753, -13.95], [5.42, 0.912, -13.992], [1.929, 3.508, -12.247], [3.213, 0.384, -12.218], [4.447, 2.643, -12.132], [8.299, 7.199, -12.113], [8.352, 4.633, -12.177], [7.101, 2.195, -12.065], [0.732, 1.202, -12.067], [2.164, 6.445, -11.94], [5.045, 6.983, -11.807], [4.28, 4.786, -11.02], [6.679, 0.094, -10.461], [6.632, 4.069, -10.205], [2.158, 8.4, -9.924], [1.903, 4.593, -9.886], [4.509, -0.009, -8.618], [4.346, 4.406, -8.561], [8.62, 8.71, -8.579], [8.512, 4.352, -8.301], [4.41, 6.574, -6.978], [4.383, 2.188, -7.024], [-0.034, 6.598, -6.924], [-0.015, 2.104, -6.941], [6.555, 2.185, -5.408], [6.555, 6.555, -5.408], [2.185, 2.185, -5.408], [2.185, 6.555, -5.408], [6.555, 4.37, -3.863], [6.555, 0.0, -3.863], [2.185, 4.37, -3.863], [2.185, 0.0, -3.863], [0.0, 0.0, -2.318], [0.0, 4.37, -2.318], [4.37, 0.0, -2.318], [4.37, 4.37, -2.318], [0.0, 2.185, -0.772], [0.0, 6.555, -0.772], [4.37, 2.185, -0.772], [4.37, 6.555, -0.772], [2.185, 6.555, 0.772], [2.185, 2.185, 0.772], [6.555, 6.555, 0.772], [6.555, 2.185, 0.772], [2.185, 0.0, 2.318], [2.185, 4.37, 2.318], [6.555, 0.0, 2.318], [6.555, 4.37, 2.318], [4.37, 4.37, 3.863], [4.37, 0.0, 3.863], [0.0, 4.37, 3.863], [0.0, 0.0, 3.863], [4.37, 6.555, 5.408], [4.37, 2.185, 5.408], [0.0, 6.555, 5.408], [0.0, 2.185, 5.408], [6.548, 2.257, 6.925], [6.614, 6.664, 6.993], [2.191, 2.131, 6.968], [2.144, 6.5, 7.063], [6.772, 4.417, 8.431], [1.406, 0.03, 8.512], [6.438, 0.143, 8.56], [2.116, 4.245, 8.589], [3.922, 8.038, 8.889], [4.456, 5.32, 9.327], [2.577, 0.168, 10.972], [4.442, 1.969, 11.013], [1.729, 2.842, 11.104], [7.807, 3.096, 11.068], [7.522, 6.606, 11.078], [6.698, 0.636, 11.288], [4.868, 7.238, 11.318], [2.15, 6.155, 11.481], [0.301, 0.348, 11.583], [4.563, 4.638, 11.968], [0.076, 4.907, 13.17], [2.598, 3.784, 13.27], [4.524, 0.283, 13.298], [5.86, 2.76, 13.398], [2.239, 1.299, 13.402], [6.296, 5.667, 13.422], [1.275, 7.615, 13.497], [7.103, 8.246, 13.487], [8.395, 1.979, 13.516], [3.741, 6.557, 13.741], [3.793, 2.161, 15.365], [7.364, 3.92, 15.374], [2.044, 5.656, 15.412], [8.234, 6.554, 15.408], [4.703, 4.632, 15.428], [1.171, 3.075, 15.483], [5.519, 7.386, 15.455], [6.414, 1.272, 15.505], [2.904, 8.347, 15.607], [0.383, 0.434, 15.554], [0.314, 4.802, 17.55], [3.864, 6.463, 17.544], [2.048, 1.323, 17.61], [7.315, 8.262, 17.416], [5.542, 3.042, 17.503], [8.182, 2.18, 17.496], [2.922, 3.916, 17.468], [1.24, 7.384, 17.533], [6.457, 5.633, 17.434], [4.662, 0.404, 17.494], [8.224, 6.475, 19.505], [2.962, 8.276, 19.596], [1.19, 3.008, 19.573], [6.416, 1.308, 19.46], [4.69, 4.806, 19.517], [7.306, 3.885, 19.527], [2.088, 5.647, 19.564], [0.281, 0.38, 19.55], [5.627, 7.415, 19.514], [3.805, 2.164, 19.547], [7.37, 8.252, 21.584], [2.027, 1.288, 21.571], [0.342, 4.716, 21.575], [5.527, 3.076, 21.493], [3.896, 6.511, 21.536], [6.518, 5.638, 21.54], [1.172, 7.378, 21.64], [8.096, 2.13, 21.618], [4.765, 0.449, 21.565], [2.926, 3.875, 21.636]]}}, {"contact_face": "(001)", "contact_strains_percent": [-3.0, -3.0], "area_angstrom2": 38.2, "formula": "Al19Nb15Rh20Sb16", "electron_barrier_eV": 0.76, "hole_barrier_eV": 0.81, "interface_energy_J_per_m2": 0.27, "rough_electron_barriers_at_the_semiconductors_upper_and_lower_faces_from_the_field_in_its_middle_eV": [0.84, 0.68], "k_mesh": [4, 4, 1], "largest_force_eV_per_angstrom": 0.119, "relaxation_settled": true, "thickest_mixed_layer_angstrom": 1.9, "contact_atoms": 35, "contact_atoms_over_3.6_angstrom_from_the_semiconductors": 15, "structure_from_the_learned_potential": {"lattice_angstrom": [[4.37, 4.37, 0.0], [-4.37, 4.37, 0.0], [1.089, -1.595, 39.073]], "species": ["Nb", "Nb", "Nb", "Nb", "Nb", "Rh", "Rh", "Rh", "Al", "Rh", "Al", "Rh", "Sb", "Sb", "Al", "Al", "Sb", "Sb", "Al", "Al", "Sb", "Sb", "Al", "Al", "Sb", "Sb", "Al", "Al", "Sb", "Sb", "Al", "Al", "Sb", "Sb", "Al", "Al", "Sb", "Sb", "Al", "Al", "Sb", "Sb", "Rh", "Al", "Al", "Rh", "Al", "Rh", "Rh", "Rh", "Nb", "Nb", "Nb", "Nb", "Nb", "Rh", "Rh", "Rh", "Rh", "Rh", "Nb", "Nb", "Nb", "Nb", "Nb", "Rh", "Rh", "Rh", "Rh", "Rh"], "cartesian_positions_angstrom": [[0.989, 2.654, -14.84], [1.849, 5.347, -14.764], [-1.627, 3.572, -14.736], [-4.237, 4.371, -14.734], [-0.749, 6.167, -14.615], [2.651, 3.706, -12.891], [-2.606, 5.323, -12.745], [0.056, 4.31, -12.703], [-0.589, 1.807, -12.575], [1.431, 6.944, -12.428], [-0.742, 6.397, -11.433], [4.266, 4.319, -10.852], [1.775, 4.877, -10.569], [-1.952, 4.117, -10.361], [0.015, 4.364, -8.528], [4.324, 4.358, -8.527], [0.02, 2.175, -6.983], [-0.016, 6.548, -6.968], [-2.185, 2.185, -5.408], [2.185, 2.185, -5.408], [-2.185, 4.37, -3.863], [2.185, 4.37, -3.863], [0.0, 0.0, -2.318], [0.0, 4.37, -2.318], [0.0, 2.185, -0.772], [0.0, 6.555, -0.772], [2.185, 6.555, 0.772], [2.185, 2.185, 0.772], [-2.185, 4.37, 2.318], [2.185, 4.37, 2.318], [0.0, 0.0, 3.863], [0.0, 4.37, 3.863], [0.0, 2.185, 5.408], [0.0, 6.555, 5.408], [-2.185, 2.182, 6.949], [2.182, 2.184, 6.939], [2.134, 4.357, 8.504], [-2.178, 4.376, 8.505], [-0.032, 8.7, 10.026], [-0.028, 4.403, 10.12], [-0.188, 1.887, 11.973], [0.742, 6.95, 12.045], [0.191, 4.435, 12.454], [-2.07, 5.422, 12.628], [2.746, 3.825, 12.91], [-3.884, 4.501, 14.257], [-1.363, 3.638, 14.385], [-0.559, 6.262, 14.443], [1.117, 2.774, 14.45], [2.042, 5.574, 14.446], [2.937, 3.7, 16.319], [0.362, 4.578, 16.45], [-0.533, 1.907, 16.452], [-2.261, 5.461, 16.46], [1.194, 7.238, 16.456], [-4.039, 4.572, 18.404], [-0.535, 6.337, 18.403], [-1.404, 3.702, 18.446], [2.091, 5.443, 18.389], [1.224, 2.829, 18.398], [2.957, 3.697, 20.375], [-2.288, 5.452, 20.387], [1.217, 7.191, 20.38], [0.336, 4.579, 20.386], [-0.535, 1.95, 20.38], [-4.037, 4.568, 22.323], [-0.528, 6.318, 22.379], [-1.397, 3.695, 22.368], [2.079, 5.446, 22.368], [1.202, 2.848, 22.366]]}, "structure_relaxed_in_r2scan": {"lattice_angstrom": [[4.37, 4.37, 0.0], [-4.37, 4.37, 0.0], [1.089, -1.593, 39.091]], "species": ["Nb", "Nb", "Nb", "Nb", "Nb", "Rh", "Rh", "Rh", "Al", "Rh", "Al", "Rh", "Sb", "Sb", "Al", "Al", "Sb", "Sb", "Al", "Al", "Sb", "Sb", "Al", "Al", "Sb", "Sb", "Al", "Al", "Sb", "Sb", "Al", "Al", "Sb", "Sb", "Al", "Al", "Sb", "Sb", "Al", "Al", "Sb", "Sb", "Rh", "Al", "Al", "Rh", "Al", "Rh", "Rh", "Rh", "Nb", "Nb", "Nb", "Nb", "Nb", "Rh", "Rh", "Rh", "Rh", "Rh", "Nb", "Nb", "Nb", "Nb", "Nb", "Rh", "Rh", "Rh", "Rh", "Rh"], "cartesian_positions_angstrom": [[1.026, 2.648, -14.873], [1.867, 5.318, -14.781], [-1.607, 3.576, -14.74], [-4.191, 4.364, -14.747], [-0.746, 6.169, -14.578], [2.712, 3.657, -12.899], [-2.579, 5.298, -12.73], [0.139, 4.292, -12.735], [-0.58, 1.788, -12.58], [1.409, 6.93, -12.439], [-0.742, 6.352, -11.402], [4.215, 4.291, -10.796], [1.729, 4.864, -10.601], [-1.982, 4.089, -10.391], [-0.004, 4.391, -8.55], [4.364, 4.382, -8.498], [0.011, 2.205, -6.966], [-0.019, 6.56, -6.951], [-2.185, 2.185, -5.408], [2.185, 2.185, -5.408], [-2.185, 4.37, -3.863], [2.185, 4.37, -3.863], [0.0, 0.0, -2.318], [0.0, 4.37, -2.318], [0.0, 2.185, -0.772], [0.0, 6.555, -0.772], [2.185, 6.555, 0.772], [2.185, 2.185, 0.772], [-2.185, 4.37, 2.318], [2.185, 4.37, 2.318], [0.0, 0.0, 3.863], [0.0, 4.37, 3.863], [0.0, 2.185, 5.408], [0.0, 6.555, 5.408], [-2.19, 2.175, 6.955], [2.174, 2.174, 6.949], [2.084, 4.352, 8.505], [-2.263, 4.363, 8.508], [-0.113, 8.669, 10.078], [-0.106, 4.418, 10.103], [-0.176, 1.847, 11.987], [0.758, 6.93, 12.028], [0.186, 4.406, 12.416], [-2.049, 5.44, 12.612], [2.792, 3.834, 12.882], [-3.828, 4.526, 14.256], [-1.318, 3.647, 14.366], [-0.497, 6.285, 14.403], [1.163, 2.816, 14.454], [2.12, 5.595, 14.421], [2.949, 3.697, 16.279], [0.4, 4.594, 16.442], [-0.493, 1.9, 16.43], [-2.223, 5.482, 16.442], [1.198, 7.248, 16.444], [-4.019, 4.58, 18.376], [-0.516, 6.336, 18.392], [-1.388, 3.697, 18.39], [2.116, 5.446, 18.374], [1.254, 2.842, 18.382], [3.002, 3.705, 20.369], [-2.288, 5.461, 20.385], [1.257, 7.2, 20.376], [0.345, 4.575, 20.371], [-0.53, 1.952, 20.368], [-4.013, 4.571, 22.364], [-0.502, 6.312, 22.363], [-1.378, 3.692, 22.371], [2.095, 5.444, 22.376], [1.218, 2.847, 22.362]]}}], "notes_on_the_results": {"notes": ["the chemical potentials given are in the middle of the range that the two crystals allow; the search could add or remove atoms at those, as if from a reservoir, and the interface energy includes what that gained; had the two crystals been their only source, with pure elements left over, the same cells would give about 0.9 J/m², or less if those elements reacted in turn", "in all of its cells the two crystals have mixed, so the interface isn't abrupt: the barrier there is that of the mixed layer found, and not of the contact's own crystal and face, and the interface energy includes the heat of that reaction, as far as this thin cell and short search let it go"]}, "run_times": ["structure search with the learned potential PET-MAD, 3 runs (70 to 134 atoms): 516 to 969 s each on 16 vCPUs (AMD EPYC).", "r²SCAN relaxation in our DFT code, 3 runs (70 to 134 atoms): 37 to 192 s each on 16 vCPUs (AMD EPYC).", "r²SCAN single point in our DFT code (128 atoms): 739 s on 16 vCPUs (AMD EPYC).", "r²SCAN single point in our DFT code, 2 runs (70 to 134 atoms): 44 to 217 s each on 16 vCPUs (AMD EPYC)."]}